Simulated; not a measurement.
{"formula": "Cs2KMnF6", "space_group": "I4/mmm", "property": "quasiparticle band gap", "method": {"name": "G₀W₀ from r²SCAN, without phonons or spin–orbit coupling, but for the values that name the coupling", "program": "VASP 6.6.1", "known_error": "In our tests on 16 magnetic insulators of 3d metals, G₀W₀ from r²SCAN missed the measured gap, mostly an optical one, by 0.35 eV on average and by 1.1 at worst, and was usually too narrow."}, "notes": ["The d orbitals of Mn are filled as in the ground state, but neither r²SCAN nor G₀W₀ has a U.", "The least direct gap is taken within one spin.", "Excitations within a partly filled d shell can absorb light far below this gap.", "VASP gives the quasiparticle levels, in the ground state's magnetic order, and our own scripts extrapolate them in k-points and basis and interpolate them between k-points.", "Coordinates of k are in the reciprocal axes of the conventional cell.", "The remaining notes are on the crystal's structure and ground state.", "r²SCAN+U can choose the wrong magnetic order, or give one to a crystal that really has none."], "caution": "Some of these results are doubtful; see the notes after them.", "structure": {"cell": {"a": 6.293, "c": 9.332}, "sites": [["Cs", "4d", 0, 0.5, 0.25], ["K", "2a", 0, 0, 0], ["Mn", "2b", 0, 0, 0.5], ["F", "4e", 0, 0, 0.2743], ["F", "8h", 0.2893, 0.2893, 0]], "relaxed_in": "r²SCAN+U (U = 1.7 eV on Mn)", "starting_structure": "a calculated one from the Materials Project"}, "values": {"band_gap_eV": 4.95, "gap_type": "indirect, but nearly direct", "valence_top_at": "zone-boundary point k = (0.5, 0, 0.5)", "conduction_bottom_at": "zone-boundary point k = (0.5, 0.5, 0)", "least_direct_gap_eV": 4.96, "least_direct_gap_at": "zone-boundary point k = (0.5, 0.5, 0.5)", "numerical_error_eV": 0.08, "band_gap_with_spin_orbit_eV": 4.96, "band_gap_in_r²SCAN_eV": 1.15, "distance_between_the_two_spins'_valence_tops_eV": 3.12, "distance_between_the_two_spins'_conduction_bottoms_eV": 1.69, "quasiparticle_weight_at_valence_top": 0.77, "quasiparticle_weight_at_conduction_bottom": 0.76}, "ground_state": {"method": "r²SCAN+U", "program": "our DFT code", "energy_above_hull_meV_per_atom": 0, "band_gap_eV": 1.74, "magnetic_order": "ferromagnetic", "kind_of_order_is_decided_in_this_method": false}, "notes_on_the_results": {"notes": ["Both edges belong to the majority spin.", "Other k-points, in another valley or along a flat band, lie so near an edge in energy that whether the gap is direct is too close to tell.", "The valence top of the majority spin lies 3.12 eV above the other spin's, and the conduction bottom of the majority spin lies 1.69 eV below the other spin's. The two bottoms lie 2.06 eV apart in r²SCAN+U and 1.60 eV apart in r²SCAN.", "By their charge within the atoms' spheres, the states at the top are 62% Mn d and 31% F p, and those at the bottom 68% Mn d and 22% F p. Those at the other spin's bottom are 83% Mn d. In these runs r²SCAN's own gap is 1.15 eV. The electrons' permittivity ε∞, in the RPA on r²SCAN's orbitals, is 2.2 on the finest mesh. The quasiparticles' weights Z are 0.77 at the top and 0.76 at the bottom.", "Convergence: meshes of 4 and 16 k-points, with the screening and the empty bands cut off at 100 eV, put the two edge states 5.12 eV apart. Extrapolating the mesh changes that by +0.01 eV, and extrapolating the basis by −0.18 eV. These steps are numerical, and only their sum is G₀W₀'s gap. The basis's effect was found on a coarse mesh, with cutoffs of up to 320 eV, and carried to these states by a fit on their orbitals. The gap's numerical error is about ±0.08 eV, mostly from the basis. The error of the conduction bottoms' distance is about ±0.09 eV.", "With spin–orbit coupling and the spins along c, the gap is 4.96 eV and the two spins' conduction bottoms lie 1.68 eV apart. The shifts are those of like states in self-consistent r²SCAN+U, at the edges' k-points and others near them in energy. That run has a U of 4 eV, starts from the collinear filling of the d orbitals, and tries no other.", "The remaining notes are on the crystal's structure and ground state.", "The magnetic order is undecided, since the lowest states are too close to rank with confidence."]}, "run_times": {"this_property": ["Our DFT code, r²SCAN+U single point with band energies (10 atoms, 6×6×6 k-mesh, bands at 2 k-points, spin-polarised): 19 s on 4 vCPUs (Intel Xeon)."]}}